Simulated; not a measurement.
{"formula": "Rb2AcUTe4", "space_group": "P2/m", "property": "refractive index and optical absorption", "method": {"name": "r²SCAN+rVV10 by independent particles, moved to HSE06's gap, without excitons, local fields, phonons or spin–orbit coupling", "program": "dft", "known_error": "In our test on PbTe, whose gap spin–orbit coupling nearly closes, this method falsely made it a solar cell of 28% efficiency."}, "notes": ["Spin–orbit coupling, which is left out, splits a partly filled f shell, and may change the gap and this spectrum markedly.", "The onsets share the error of HSE06's gap. We have no test on such magnets, and in our tests on four magnetic dioxides of actinides HSE06 missed the measured gap by 0.3 eV on average.", "Coordinates of k are in the reciprocal axes of the conventional cell.", "The remaining notes are on the crystal's structure and ground state.", "A partly filled 5f shell has several states in r²SCAN, and a calculation can end in one that is up to 0.1 eV per atom above the lowest, with another gap and another ranking of the magnetic orders.", "The ground state's moments on uranium are the spins alone, without the orbital moments that spin–orbit coupling brings. The real moments on uranium, and their order, may be quite different, or they may vanish.", "The ground state's two gaps alone don't show whether spin–orbit coupling has inverted the bands.", "With spin–orbit coupling a gap in r²SCAN+rVV10 is usually too narrow, unless the bands are inverted, so it needn't be nearer the real one than the gap without.", "r²SCAN+rVV10 can choose the wrong magnetic order, or give one to a crystal that really has none."], "caution": "Some of these results are doubtful; see the notes after them.", "values": {"refractive_index_at_long_wavelengths": 2.36, "electronic_permittivity": 5.57, "refractive_index_at_589_nm": 2.29, "refractive_index_at_589_nm_by_polarisation": {"along b": 2.21, "nearly perpendicular to the ab plane": 2.31, "at 3° from a": 2.36}, "birefringence_at_long_wavelengths": 0.191, "birefringence_at_589_nm": 0.147, "abbe_number": null, "onset_of_direct_absorption_at_1_per_μm_eV": 1.44, "onset_above_band_gap_eV": 0.06, "onset_of_direct_absorption_at_10_per_μm_eV": 3.55, "direct_absorption_at_589_nm_per_μm": 4.5, "efficiency_of_an_ideal_solar_cell_0.5_μm_thick_by_direct_absorption_percent": 29.8}, "structure": {"cell": {"a": 8.217, "b": 4.742, "c": 8.874, "beta": 107.96}, "sites": [["Rb", "1a", 0, 0, 0], ["Rb", "1e", 0.5, 0.5, 0], ["Ac", "1f", 0, 0.5, 0.5], ["U", "1g", 0.5, 0, 0.5], ["Te", "2m", 0.2483, 0, 0.7149], ["Te", "2n", 0.2733, 0.5, 0.2906]], "relaxed_in": "r²SCAN+rVV10", "starting_structure": "a calculated one from the Alexandria database"}, "ground_state": {"method": "r²SCAN+rVV10", "program": "dft", "energy_above_hull_meV_per_atom": 7, "magnetic_order": "ferromagnetic", "kind_of_order_is_decided_in_this_method": false}, "notes_on_the_results": {"notes": ["Spin–orbit coupling takes much of r²SCAN+rVV10's gap, so this spectrum, which lacks it, may be far from the real one.", "Every transition is moved up by 0.92 eV, which makes the least direct gap 1.37 eV, as in HSE06. That is also its band gap.", "The transition across r²SCAN+rVV10's least direct gap, at the zone-boundary point k = (0.5, 0.5, −0.5), is weak: its Kane energy 2|p|²/m is 0.20 eV, as a mean over polarisations. The first transition at that point whose mean Kane energy is 1 eV or more lies 1.99 eV higher.", "Some polarisation reaches 1 per μm at 1.39 eV, and at 1.58 eV all of them do, a spread of 0.19 eV. The first polarisation lies along b and the last along c, 90° apart.", "Up to 8 eV, the mean ε₂, smoothed by 0.1 eV, has peaks of 1.6 at 1.8 eV, 6.0 at 4.2 eV and 8.9 at 6.5 eV.", "Light of 589 nm lies above the direct gap, so the index there is the real part of a complex one, which we haven't tested and which can change fast with the wavelength. The mean index rises by 0.0678 from 656 to 486 nm, for an Abbe number of 19.0, which doesn't count, since the crystal absorbs at or near those wavelengths.", "Sunlight (AM1.5G) offers 33.9 mA/cm² above the band gap of 1.37 eV, of which a film 500 nm thick on a mirror, with no reflection at its front, absorbs 30.1. With only the radiative loss of a perfect absorber with that gap, a film's efficiency would be 29.8%. That is as uncertain as the absorption near the edge.", "The shift exceeds the gap that it corrects, so the strength of the absorption near the edge is uncertain. Where that absorption is strong, the index is uncertain too, even at long wavelengths. In a magnet one shift for all transitions is crude, and those within an ion's own shell, which colour many such crystals, are missing. With uranium, spin–orbit coupling could lower the edge by anything from almost nothing to about 1.2 eV, and no value from this spectrum is corrected for that. If p, d or f levels of uranium and Te form a band edge, spin–orbit coupling mixes them, which can brighten a weak or forbidden transition, though not one that parity forbids, and can shrink the spread between polarisations. r²SCAN+rVV10 misplaces the f levels of uranium, so the transitions from or to them are unreliable.", "The remaining notes are on the crystal's structure and ground state.", "The magnetic order is undecided, since the lowest states are too close to rank with confidence.", "The gap depends on the order: in r²SCAN+rVV10 and on the same k-points, another state, with opposed spins and no net moment, has a gap that is 0.10 eV wider.", "The magnetic order is in doubt, since the runs that ranked the orders may have filled the orbitals differently.", "In r²SCAN+rVV10, a gap as narrow as this crystal's is often half the real one, or less."]}, "run_times": {"this_property": ["HSE06 single point with band energies, 2 runs (8 atoms, 30 k-points, bands at 7 k-points, spin-polarised): 3.9 to 4.5 min each on 32 vCPUs (AMD EPYC).", "PBEsol+U single point, 2 runs (8 atoms, 12 k-points, spin-polarised): 9 s to 3.3 min each on 4 vCPUs.", "PBEsol+U search for the lowest filling of the orbitals (8 atoms, 12 k-points, spin-polarised, light settings): 89 s on 4 vCPUs (Intel Xeon).", "r²SCAN+rVV10 single point with independent-particle optics, 2 runs (8 atoms, 128 k-points, spin-polarised): 7.4 min (1 k-point for the optics, 36 empty bands) and 14 min (79 empty bands, k·p interpolation between the k-points) on 16 vCPUs.", "Together these used 10 vCPU-hours."]}}